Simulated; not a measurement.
{"formula": "Cs3MnH5", "space_group": "I4/mcm", "property": "effective masses", "method": {"name": "r²SCAN without spin–orbit coupling or phonons, as the bare bands' conductivity masses, averaged over each edge's carriers at 300 K", "program": "The DFT code and BoltzTraP2 26.3.1", "known_error": "We have no test on magnets or on bands as narrow as its electrons', whose masses depend strongly on the functional, and whose real carriers often hop as small polarons."}, "notes": ["A carrier's mass is the harmonic mean over directions.", "The distance to the next band is the least at one k-point, among the states within 0.1 eV of the edge.", "The moments are held in their order, which a real crystal may have lost at 300 K. Another order, even of nearly the same energy, can halve or double a heavy mass.", "The remaining notes are on the crystal's structure and ground state.", "r²SCAN can choose the wrong magnetic order, or give one to a crystal that really has none."], "caution": "The crystal's structure or ground state is in some doubt; see the notes after the results.", "structure": {"cell": {"a": 8.33, "c": 12.57}, "sites": [["Cs", "4a", 0, 0, 0.25], ["Cs", "8h", 0.1806, 0.6806, 0], ["Mn", "4b", 0, 0.5, 0.25], ["H", "4c", 0, 0, 0], ["H", "16l", 0.1202, 0.6202, 0.3346]], "relaxed_in": "r²SCAN", "starting_structure": "a calculated one from the Materials Project"}, "values": {"electron_mass_mₑ": 5.9, "electron_masses_by_direction_mₑ": {"in the ab plane": 5.8, "along c": 6.2}, "electron_density_of_states_mass_mₑ": 8.4, "effective_density_of_conduction_states_at_300_K_per_cm3": 6.2e+20, "distance_to_the_next_conduction_band_of_its_spin_eV": 0.0, "hole_mass_mₑ": 0.89, "hole_masses_by_direction_mₑ": {"in the ab plane": 0.94, "along c": 0.81}, "hole_density_of_states_mass_mₑ": 0.85, "effective_density_of_valence_states_at_300_K_per_cm3": 2e+19, "distance_to_the_next_valence_band_of_its_spin_eV": 0.24}, "ground_state": {"method": "r²SCAN", "program": "dft", "energy_above_hull_meV_per_atom": 0, "magnetic_order": "antiferromagnetic"}, "notes_on_the_results": {"notes": ["The magnetic cell is twice as large as the crystal's primitive cell. That folds the bands, so the next band can be the same one, brought from another wavevector.", "The remaining notes are on the crystal's structure and ground state.", "Without a U, the gap in r²SCAN of a compound with moments on an open d shell can be several times too narrow."]}, "run_times": {"this_property": ["r²SCAN single point with band energies, 6 runs (36 atoms, 64 k-points, spin-polarised): from 17 s (bands at 1 k-point) to 3.1 min (bands at 320 k-points) on 16 vCPUs (AMD EPYC), summing to 7.4 min.", "BoltzTraP2, band interpolation and Boltzmann transport (36 atoms, 32 bands, 211 irreducible k-points): 5 s on 4 vCPUs (AMD EPYC).", "Together these used 2.0 vCPU-hours."]}}